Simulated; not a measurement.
{"property": "core-level binding energies and their shifts (XPS)", "surface": "W(110), with half a layer of O in threefold hollows (2×1)", "species": "The face's own top atoms, with nothing added.", "structure_from": "r²SCAN+rVV10 in our DFT code relaxed it.", "series": ["Core levels of metals with adsorbed O, changing the metal, with its usual cover of O"], "slab": "The slab was cut from the bulk crystal, with 4 atomic layers. The lowest 2 are held at the bulk's places. Here its cell has 64 W and 8 O in all, on 1.13 nm².", "definition": "A binding energy is the energy that takes one electron out of that atom's core shell, with the other electrons relaxed and the nuclei held, as in the main line of an X-ray photoelectron spectrum (XPS). It counts from the Fermi level. For a shift from a gas, the clean face's work function is added. A shift is this line less the other, so that a positive one is a higher binding energy. Its initial-state part is the change in the depth of the shell's Kohn–Sham level without a hole, and its final-state part is the rest, which is negative where the hole is better screened. Satellites, multiplets and vibrations are left out.", "method": "Plane-wave PAW DFT in VASP 6.6.1, in r²SCAN, RPBE and PBEsol, all on that one structure, with a cutoff of 450 eV, real-space projectors, Gaussian smearing of 0.15 eV, a Γ-centred 3×3 mesh, and the Coulomb kernel cut off across the vacuum. The PAW files are W_sv_GW and O. Each energy is the difference of two self-consistent total energies, with and without the hole (ΔSCF). The hole is spherical and has no spin, and the rest of the core is frozen. The runs have no spin. The electron goes to the Fermi level. Our own classical correction, for a charge and its mirror image with the calculated dipole, takes out the repulsion of the hole's periodic images. Charges are Bader's, from critic2, and count the hole's own. They're only a rough guide to a shift, since a hole makes its atom's basin swell, and the border between two atoms of one element moves easily. A bond here is a distance within about 0.4 Å of the sum of two covalent radii.", "scale": "The calculation gives only differences, so each functional is made to match one measured line of each element, which no shift depends on: O 1s at 539.9 eV in H2O gas (as given by Ozaki et al., 2016); W 4f7/2 at 31.4 eV from the Fermi level in tungsten (as given by the X-Ray Data Booklet).", "known_errors": "Our lab check was on faces of metals, clean and with atoms or small molecules. r²SCAN missed 19 measured shifts of the substrate's own top atoms by 0.07 eV on average, or 20% of their mean size (RPBE by 0.06 eV and PBEsol by 0.06 eV), and by 0.1 at most, and had the right sign in 15 of the 15 of 0.2 eV or more. It missed 34 binding energies by 0.20 eV on average, or 0.05% (RPBE by 0.26 eV and PBEsol by 0.27 eV), and by 0.7 at most. In a change of those from one species or surface to another it missed by 0.29 eV, or 23% of the changes' mean size. That met our own marks. It had no case like this one, with such a species on this sort of substrate, so these values' errors may be larger. On the molecules by which we chose the PAW files, r²SCAN's shifts differed on average from those of all-electron PySCF, whose whole core relaxes, by 0.03 eV for O (2%; 8 molecules; 0.05 eV in the final-state part alone) and 0.07 eV for W (1%; 4 molecules; 0.03 eV in the final-state part alone). In tests on Al, Cu or Ru, a line moved by 0.02 eV on average and 0.07 at most with the holes twice as far apart, at the same coverage (6 holes, in PBEsol); by 0.01 eV on average and 0.02 at most with a finer k-mesh (6 holes, in PBEsol); by 0.04 eV on average and 0.14 at most with a cutoff of 600 eV and exact projectors (6 holes, in r²SCAN). At the top of a tall species the holes' distance moved one by 0.11 eV. No thicker slab of a metal was tested. A line also depends on its structure: bonds 0.02 Å shorter moved one molecule's Hf 4f by 0.22 eV.", "substrate": {"about": "Its own lines are of a hole in a supercell of 64 atoms of the bulk crystal, at the slab's calculated lattice. The scales' crystals have lattices of their own, so even a pure metal's line can differ a little from the one that sets its scale.", "binding_energy_eV": {"W 4f7/2": {"r²SCAN": 31.39, "RPBE": 31.39, "PBEsol": 31.39}}, "clean_face's_work_function_eV": {"r²SCAN": 5.08, "RPBE": 4.87, "PBEsol": 5.15}}, "lines": [{"line": "O 1s", "atom": "O1", "which_is": "O bonded to 3 W", "atoms_like_it_with_itself": 8, "bond_lengths_ang": {"W": [2.04, 2.05, 2.07]}, "height_over_the_clean_face's_outermost_heavy_atom_ang": 0.0, "binding_energy_eV": {"r²SCAN": 530.49, "RPBE": 530.56, "PBEsol": 530.75}, "in_r²SCAN": {"bader_charge_without_and_with_the_hole_e": [-1.12, -0.76], "correction_for_the_hole's_images_already_included_eV": 0.0}}, {"line": "W 4f7/2", "atom": "W2", "which_is": "W bonded to 2 O and 10 W", "atoms_like_it_with_itself": 8, "bond_lengths_ang": {"O": [2.05, 2.07], "W": "2.63 to 3.19"}, "height_over_the_clean_face's_outermost_heavy_atom_ang": -1.1, "binding_energy_eV": {"r²SCAN": 31.77, "RPBE": 31.72, "PBEsol": 31.71}, "shifts": [{"from": "the substrate's own line", "eV": {"r²SCAN": 0.37, "RPBE": 0.33, "PBEsol": 0.32}, "initial-state_part_in_r²SCAN_eV": 0.48, "final-state_part_in_r²SCAN_eV": -0.11}], "in_r²SCAN": {"bader_charge_without_and_with_the_hole_e": [0.63, 0.09], "correction_for_the_hole's_images_already_included_eV": 0.0}}, {"line": "W 4f7/2", "atom": "W3", "which_is": "W bonded to O and 10 W", "atoms_like_it_with_itself": 8, "bond_lengths_ang": {"O": [2.04], "W": "2.63 to 3.19"}, "height_over_the_clean_face's_outermost_heavy_atom_ang": -1.2, "binding_energy_eV": {"r²SCAN": 31.5, "RPBE": 31.47, "PBEsol": 31.47}, "shifts": [{"from": "the substrate's own line", "eV": {"r²SCAN": 0.11, "RPBE": 0.08, "PBEsol": 0.08}, "initial-state_part_in_r²SCAN_eV": 0.26, "final-state_part_in_r²SCAN_eV": -0.15}], "in_r²SCAN": {"bader_charge_without_and_with_the_hole_e": [0.38, -0.17], "correction_for_the_hole's_images_already_included_eV": 0.0}}, {"line": "W 4f7/2", "atom": "W4", "which_is": "W bonded to 14 W", "atoms_like_it_with_itself": 16, "bond_lengths_ang": {"W": "2.72 to 3.17"}, "height_over_the_clean_face's_outermost_heavy_atom_ang": -3.4, "binding_energy_eV": {"r²SCAN": 31.4, "RPBE": 31.4, "PBEsol": 31.4}, "shifts": [{"from": "the substrate's own line", "eV": {"r²SCAN": 0.01, "RPBE": 0.01, "PBEsol": 0.01}, "initial-state_part_in_r²SCAN_eV": -0.03, "final-state_part_in_r²SCAN_eV": 0.04}], "in_r²SCAN": {"bader_charge_without_and_with_the_hole_e": [0.04, -0.65], "range_of_the_like_atoms'_initial-state_shifts_from_this_one_eV": [0.0, 0.05], "correction_for_the_hole's_images_already_included_eV": 0.0}}], "agreement_of_the_functionals": {"shifts_whose_sign_they_agree_on": 1, "shifts_whose_sign_they_disagree_on": 0, "other_shifts_within_0.1_eV_of_zero_in_one_or_more": 2, "their_mean_span": "0.03 eV, or 19% of the shifts' mean size"}, "structure": {"about": "In Å, with z along the outward normal. The atoms with lines are numbered, and the slab's nearest atoms follow.", "cell_ang": [[10.951, 0.0, 0.0], [-3.65, 10.325, 0.0], [0.0, 0.0, 18.0]], "atoms": ["O1 0.00 0.00 0.00", "W2 2.33 -3.51 -1.14", "W3 3.13 1.76 -1.19", "W4 -3.18 0.39 -3.40", "W -1.43 -0.83 -1.19", "O 4.56 2.58 0.00", "W 1.42 -0.93 -1.14", "O 0.91 -2.58 0.00", "W 0.51 1.65 -1.14", "O 1.83 -5.16 0.00", "W 4.96 -3.41 -1.19", "W 4.13 2.97 -3.36", "W 1.40 -4.77 -3.36", "W 2.30 0.39 -3.40", "W -2.34 1.76 -1.19", "W -4.07 -0.91 -5.62", "W -2.24 1.67 -5.62", "W -5.90 0.39 -3.36", "W -4.09 2.97 -3.40", "W -2.26 -2.19 -3.40", "W 3.25 -6.09 -1.14", "W 2.22 4.34 -1.19", "W 4.04 -0.82 -1.19", "O -0.91 2.58 0.00", "W -0.43 0.39 -3.36", "W 3.21 -2.19 -3.40", "W -4.06 -0.93 -1.14", "W -0.52 -3.41 -1.19"]}, "run_times": ["the ground state of a slab in VASP, in PBEsol and then RPBE and then r²SCAN (72 atoms): 2,705 s on 16 vCPUs (AMD EPYC).", "a core hole of a slab in VASP, in PBEsol and then RPBE and then r²SCAN, 4 runs (72 atoms): 4,647 to 10,415 s each on 16 vCPUs (AMD EPYC).", "a ground state or a core hole in VASP, with no result as it ran out of memory: 1,073 s on 16 vCPUs (AMD EPYC).", "the ground state of a crystal in VASP, in PBEsol and then RPBE and then r²SCAN (64 atoms): 2,827 s on 32 vCPUs (AMD EPYC).", "a core hole of a crystal in VASP, in PBEsol and then RPBE and then r²SCAN (64 atoms): 8,040 s on 16 vCPUs (AMD EPYC)."]}